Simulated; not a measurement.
{"material": "amorphous Ta₅₂Ti₂₈Nb₂₀ oxide", "family": "optical oxide films and glasses", "design": {"base": "Ta", "second": "Ti", "second_percent": 28, "third": "Nb", "third_percent": 20, "fourth": null, "fourth_percent": 0}, "nominal_atomic_percent": {"Nb": 5.95, "O": 70.24, "Ta": 15.48, "Ti": 8.33}, "method": "One cell of this glass, which learned potentials quenched from the melt and DFT then relaxed. One cell's values scatter about the glass's. Springs kept the hot anions from pairing. So fast a quench leaves more disorder than a real glass has, and the composition may really crystallise or unmix. VASP then calculated the cells in r²SCAN+rVV10 at one k-point, without spin. A cell counts as relaxed if no force is over 0.15 eV/Å. A learned potential proposes how the ions follow a strain or a field, and directions in which it slides are pinned. That can leave one cell's modulus a fifth too high. The moduli are Voigt's averages, an upper bound. Neighbours are counted within 1.32 times the cation's usual distance to its three nearest anions, and their means are over the cations. The mean bond length averages each kind of bond's median. The formation energy is from the elements' crystals and molecules, whose runs had their own cutoff and k-meshes, with no correction. The electrons' responses are plain r²SCAN's. The spectrum is of independent electrons on a finer mesh, with the empty bands raised by HSE06's shift. Tauc's line is fitted where α is 30,000 to 200,000 per cm, and no gap is given where it ends well below the cells' lowest transitions. The index is at 633 nm, from ε∞ in a finite field, with that spectrum's dispersion.", "check_against_measurements": {"summary": "Against measurements on dense films and bulk glasses of oxides and oxynitrides, this method's mean error, and its root-mean-square error in a change, were: density 1% low and 5% (45 cases); Young's modulus 18% low and 21% (29 cases); index 1% high and 3% (34 cases); dielectric constant κ 3% low and 37% (76 cases); Tauc gap 13% low and 23% (31 cases, and 1 with no value). Over amorphous materials of all sorts, they were 1% high and 2% for 50 bond lengths, and 1% high and 13% for 53 coordination numbers. No formation energy or thermal conductivity was compared.", "properties": {"density": {"bar": "met", "least_change_taken_as_resolved": "12%"}, "Young's modulus": {"bar": "missed, with an error in a change of 21% (23% among films), against a bar of 11% and 64% for predicting no change", "least_change_taken_as_resolved": "26%"}, "refractive index": {"bar": "missed, with an error in a change of 4.1% among films, against a bar of 3.5% and 19% for predicting no change", "least_change_taken_as_resolved": "7%"}, "dielectric constant κ": {"bar": "missed, with an error in a change of 37% (45% among films), against a bar of 15% and 90% for predicting no change", "least_change_taken_as_resolved": "57%"}, "Tauc gap": {"bar": "missed, with an error in a change of 23%, against a bar of 9% and 39% for predicting no change", "least_change_taken_as_resolved": "26%"}, "mean bond length": {"bar": "missed, with an error in a change of 2.7% among films, against a bar of 2% and 22% for predicting no change", "least_change_taken_as_resolved": "4%"}, "mean coordination number": {"bar": "missed, with an error in a change of 13% (15% among films), against a bar of 10% and 69% for predicting no change", "least_change_taken_as_resolved": "17%"}}}, "atoms_in_the_cell": {"Nb": 6, "O": 73, "Ta": 16, "Ti": 9}, "density_g_per_cm3": 5.957, "youngs_modulus_gpa": 97.84, "mean_coordination": 5.71, "mean_bond_length_angstrom": 1.951, "formation_energy_ev_per_atom": -3.056, "bulk_modulus_gpa": 87.219, "shear_modulus_gpa": 37.257, "failures": [], "structure_from_the_learned_potential": {"cubic_cell_side_angstrom": 11.219, "positions_angstrom": {"Nb": [[3.528, 0.5, 7.384], [6.389, 4.348, 6.483], [4.944, 1.918, 4.786], [2.695, 4.061, 6.946], [4.633, 8.946, 8.658], [8.406, 0.142, 10.731]], "O": [[10.871, 2.672, 2.929], [6.493, 9.161, 9.226], [3.656, 2.302, 6.422], [5.153, 8.792, 4.459], [3.687, 4.918, 1.075], [5.851, 5.405, 2.444], [2.158, 1.391, 8.443], [8.768, 7.482, 8.32], [10.259, 5.078, 7.599], [2.059, 10.651, 6.638], [3.07, 10.474, 1.581], [2.385, 6.209, 10.452], [10.655, 3.276, 5.462], [5.224, 1.053, 8.245], [6.878, 6.957, 4.084], [4.785, 0.987, 11.187], [9.105, 5.41, 10.243], [4.727, 4.962, 6.382], [9.498, 0.257, 2.71], [4.351, 0.188, 5.523], [7.109, 11.008, 6.811], [11.11, 7.237, 9.564], [1.701, 9.129, 11.037], [6.913, 4.814, 8.288], [4.807, 9.831, 7.071], [8.339, 11.21, 8.752], [1.099, 3.435, 7.528], [11.066, 5.676, 3.794], [8.639, 5.717, 2.488], [8.09, 3.168, 3.164], [3.399, 10.552, 9.075], [0.503, 9.588, 2.607], [9.562, 9.744, 6.991], [3.907, 5.827, 3.807], [7.123, 8.544, 6.432], [5.156, 5.922, 10.239], [2.79, 8.073, 8.809], [9.948, 7.768, 0.903], [2.017, 4.114, 5.151], [6.188, 0.612, 4.142], [0.492, 10.367, 8.955], [2.384, 5.886, 7.414], [3.42, 8.14, 2.652], [9.536, 7.149, 5.843], [8.554, 2.599, 7.551], [7.801, 9.753, 4.373], [1.972, 4.211, 2.572], [1.339, 7.008, 1.632], [10.931, 5.265, 1.104], [5.321, 2.905, 1.797], [6.305, 2.433, 6.399], [10.95, 10.539, 4.998], [9.073, 9.333, 9.94], [5.678, 3.723, 4.296], [6.829, 3.876, 11.095], [7.19, 1.6, 9.93], [9.581, 8.157, 3.47], [7.434, 7.182, 10.782], [4.911, 7.181, 8.12], [7.403, 10.018, 0.509], [3.698, 4.173, 8.697], [7.706, 4.964, 5.339], [1.127, 3.917, 10.901], [3.626, 2.416, 3.603], [10.671, 2.735, 9.375], [5.846, 7.964, 1.648], [10.182, 0.504, 10.773], [10.958, 0.999, 7.472], [1.773, 0.771, 10.868], [0.438, 8.414, 7.359], [7.71, 1.28, 1.07], [4.567, 9.258, 10.793], [9.556, 2.93, 0.674]], "Ta": [[9.385, 7.542, 10.411], [1.945, 8.846, 1.718], [7.078, 1.347, 7.98], [6.057, 10.209, 5.279], [8.054, 9.355, 7.941], [5.036, 7.27, 3.234], [0.562, 1.047, 9.432], [3.424, 10.99, 11.052], [10.416, 4.096, 10.854], [10.37, 3.219, 7.281], [0.554, 3.991, 3.954], [1.831, 5.295, 0.832], [6.89, 5.373, 10.088], [4.153, 4.191, 2.791], [3.542, 6.025, 8.97], [0.194, 10.414, 6.818]], "Ti": [[6.291, 8.693, 0.102], [10.133, 6.596, 2.426], [7.294, 4.836, 3.477], [8.144, 7.989, 4.838], [9.225, 2.075, 2.343], [10.312, 6.959, 7.375], [10.135, 10.018, 3.472], [1.155, 8.602, 9.295], [6.205, 2.18, 0.477]]}}, "structure_relaxed_by_dft": {"cubic_cell_side_angstrom": 11.208, "positions_angstrom": {"Nb": [[3.534, 0.509, 7.374], [6.407, 4.331, 6.481], [4.977, 1.925, 4.763], [2.715, 4.046, 6.934], [4.616, 8.941, 8.643], [8.411, 0.132, 10.739]], "O": [[10.863, 2.657, 2.897], [6.483, 9.176, 9.215], [3.673, 2.292, 6.39], [5.217, 8.83, 4.392], [3.69, 4.907, 1.064], [5.842, 5.422, 2.43], [2.174, 1.414, 8.405], [8.751, 7.487, 8.316], [10.245, 5.109, 7.613], [2.072, 10.669, 6.598], [3.041, 10.452, 1.597], [2.345, 6.173, 10.423], [10.626, 3.286, 5.45], [5.229, 1.038, 8.241], [6.86, 6.93, 4.08], [4.768, 0.969, 11.193], [9.078, 5.43, 10.236], [4.734, 4.931, 6.387], [9.483, 0.236, 2.648], [4.405, 0.189, 5.521], [7.145, 11.011, 6.811], [11.097, 7.25, 9.532], [1.684, 9.121, 11.032], [6.888, 4.775, 8.302], [4.841, 9.799, 7.044], [8.347, 0.013, 8.761], [1.09, 3.461, 7.515], [11.058, 5.664, 3.799], [8.631, 5.696, 2.473], [8.085, 3.162, 3.175], [3.373, 10.527, 9.052], [0.428, 9.524, 2.636], [9.587, 9.737, 7.047], [3.906, 5.806, 3.832], [7.123, 8.564, 6.405], [5.132, 5.91, 10.252], [2.796, 8.046, 8.809], [9.93, 7.749, 0.898], [2.011, 4.054, 5.142], [6.234, 0.623, 4.13], [0.505, 10.385, 8.931], [2.42, 5.875, 7.383], [3.382, 8.11, 2.673], [9.53, 7.156, 5.843], [8.534, 2.633, 7.541], [7.928, 9.762, 4.387], [1.97, 4.206, 2.567], [1.31, 6.984, 1.613], [10.914, 5.249, 1.085], [5.357, 2.913, 1.817], [6.306, 2.418, 6.394], [10.888, 10.563, 4.987], [9.047, 9.34, 9.953], [5.692, 3.732, 4.303], [6.846, 3.866, 11.095], [7.189, 1.593, 9.942], [9.541, 8.099, 3.461], [7.412, 7.191, 10.763], [4.922, 7.174, 8.131], [7.363, 10.029, 0.533], [3.675, 4.134, 8.709], [7.724, 4.966, 5.339], [1.109, 3.867, 10.902], [3.635, 2.412, 3.591], [10.634, 2.738, 9.352], [5.826, 7.949, 1.634], [10.186, 0.513, 10.76], [10.96, 1.031, 7.45], [1.784, 0.793, 10.843], [0.473, 8.429, 7.346], [7.694, 1.284, 1.088], [4.547, 9.236, 10.77], [9.515, 2.931, 0.664]], "Ta": [[9.369, 7.532, 10.394], [1.892, 8.835, 1.743], [7.085, 1.362, 7.992], [6.083, 10.216, 5.287], [8.041, 9.37, 7.948], [5.026, 7.262, 3.222], [0.569, 1.066, 9.419], [3.404, 10.956, 11.055], [10.388, 4.092, 10.831], [10.361, 3.243, 7.28], [0.541, 3.968, 3.945], [1.818, 5.263, 0.831], [6.88, 5.37, 10.092], [4.141, 4.194, 2.79], [3.547, 5.996, 8.978], [0.2, 10.43, 6.791]], "Ti": [[6.281, 8.695, 0.098], [10.13, 6.579, 2.423], [7.284, 4.843, 3.48], [8.146, 7.956, 4.84], [9.202, 2.074, 2.332], [10.315, 6.984, 7.378], [10.003, 9.999, 3.508], [1.16, 8.605, 9.275], [6.195, 2.171, 0.485]]}}, "run_times": ["melt and quench on the learned potential PET-MAD-S 1.6 (with VASP's single points, to correct its pressure), 6 runs (101 to 104 atoms): 5,406 to 9,394 s each on 4 vCPUs (AMD EPYC, Intel Xeon).", "r²SCAN+rVV10 relaxation in VASP, 6 runs (101 to 104 atoms): 590 to 2,038 s each on 16 vCPUs (AMD EPYC).", "r²SCAN response to a field in VASP, 4 runs (101 to 104 atoms): 1,660 to 4,119 s each on 16 vCPUs (AMD EPYC, Intel Xeon).", "r²SCAN+rVV10 force constants in VASP, 4 runs (101 to 104 atoms): 730 to 1,019 s each on 16 vCPUs (AMD EPYC, Intel Xeon).", "r²SCAN+rVV10 elastic constants in VASP, 6 runs (101 to 104 atoms): 1,093 to 1,898 s each on 16 vCPUs (AMD EPYC, Intel Xeon).", "HSE06 levels in VASP, 4 runs (101 to 104 atoms): 360 to 467 s each on 16 vCPUs (AMD EPYC, Intel Xeon).", "r²SCAN optical spectrum in VASP, 4 runs (101 to 104 atoms): 734 to 1,361 s each on 16 vCPUs (AMD EPYC, Intel Xeon).", "r²SCAN response to a field in VASP (again, by damped steps, as the Born charges had missed their sum rule) (101 atoms): 5,111 s on 16 vCPUs (AMD EPYC)."]}